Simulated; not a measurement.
{"formula": "Sr2Mg2Pd", "space_group": "C2/c", "property": "orbital make-up of the electronic states", "method": {"name": "r²SCAN, with Löwdin's projections of the states", "program": "our DFT code", "known_error": "In our tests on 61 crystals, our DFT code and VASP agreed within 0.05 eV on a centre and 1 point on a share nine times in ten, but another choice of orbitals often changes a share by 10 to 60% of itself, and typically moves a centre by 0.1 eV, or by 0.3 for an early metal's d and 0.7 for a metal's p."}, "notes": ["Our DFT code projects the states on free atoms' orbitals, made orthogonal by Löwdin's method, and our own script averages over energy, so counts and shares are approximate.", "A shell's centre is the mean energy of the middle 80% of its filled states, over all its element's atoms, and its marks are the means around their 10% and 90% points. Its count includes its share of the bonds, so a formally empty shell has one too.", "Energies are from the Fermi level, and states are counted down to −12 eV. A shell may have gaps between its marks, so its centre is a mean and needn't be a level. Weight in a distant band can pull a mark far out, and the centre too.", "Densities of states are of both spins, and are converged to about 5%, except beside narrow peaks and in dips. Those at the Fermi level are averaged over about 0.1 eV, so beside a steep edge they take in its tail.", "The empty d shell of Sr is projected on for the shares, and not for the counts.", "The d shell of Sr is wide enough to take in part of the neighbours' states, so its weight at the Fermi level can be too high."], "caution": "Some of these results are doubtful; see the notes after them.", "structure": {"cell": {"a": 12.387, "b": 6.867, "c": 7.442, "beta": 107.77}, "sites": [["Sr", "8f", 0.1523, 0.0836, 0.1319], ["Mg", "8f", 0.0955, 0.4036, 0.4671], ["Pd", "4e", 0, 0.7102, 0.25]], "relaxed_in": "r²SCAN", "starting_structure": "a calculated one from the Alexandria database"}, "values": {"filled_shells": {"Pd 4d": {"electrons_per_atom": 9.7, "centre_eV": -2.89, "lower_mark_eV": -3.4, "upper_mark_eV": -2.4}}, "states_at_the_fermi_level_per_eV_per_atom": 0.62, "mean_states_per_eV_per_atom_in_ranges_from_the_fermi_level": {"−1.5 to 0 eV": 0.49, "−0.3 to 0 eV": 0.53, "0 to 0.3 eV": 0.67, "0 to 1.5 eV": 0.75}, "shares_at_the_fermi_level_percent": {"Sr 4d": 53, "Pd 4d": 4, "the rest": 43}, "states_at_the_fermi_level_per_eV_per_atom_of_its_element": {"Sr 4d": 0.82, "Pd 4d": 0.13}}, "ground_state": {"method": "r²SCAN", "program": "our DFT code", "energy_above_hull_meV_per_atom": 78, "magnetic_order": "none"}, "notes_on_the_results": {"notes": ["Within 1.5 eV of the Fermi level the density of states, per eV and atom and averaged over about 0.1 eV, is highest (0.92) at +1.10 eV. Within 1.5 eV of the Fermi level it is lowest (0.41) at the lower end of that range.", "The rest of the states lies in shells that aren't named, such as most elements' outer s, or in no orbital, as between the atoms. At the Fermi level it is so large that the named shells are a poor description. Most metals' empty p shells aren't projected on, so their neighbours' counts and shares take in part of that weight."]}, "run_times": {"this_property": ["Our DFT code, r²SCAN single point with density of states, 2 runs (10 atoms, 180 k-points, 1,210-point k-mesh for the density of states): 29 to 30 s each on 16 vCPUs (AMD EPYC).", "Of these, the runs added for the analysis of the shells (methods run: r²SCAN) used 8.0 vCPU-minutes.", "Of these, the runs added for the analysis of the Fermi level (methods run: r²SCAN) used 7.7 vCPU-minutes.", "A calculation may also rest on runs that weren't added for it."]}}